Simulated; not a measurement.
{"material": "amorphous Si₇₃Y₂₇ oxynitride with 32% N", "family": "silicate, aluminate and oxynitride glasses", "design": {"Al": 0, "Mg": 0, "Sr": 0, "La": 0, "Y": 27, "Sc": 0, "Ta": 0, "Ti": 0, "nitrogen": 32}, "nominal_atomic_percent": {"Si": 27.99, "Y": 10.35, "O": 41.92, "N": 19.73}, "method": "A learned potential (a NEP fitted to r²SCAN) cooled 16 melts of about 399 atoms from 4080 K at 7 K/ps in LAMMPS. Anions were kept from pairing in the melts, and any percentage of N in the name is of the anions. The densities and neighbours are the potential's, at 300 K, over the 16 that stayed amorphous. The mean coordination counts the anions around a cation, which lie within 2.1 Å of Si and 3 Å of Y, or 0.1 Å more for nitrogen. The neighbours are counted in the same way. The rest are means over small cells, which the potential quenched faster. r²SCAN in the DFT code relaxed the atoms without spin, in a cell whose volume the potential had set, and HSE06 was run on the result. A gap lies between a cell's highest filled and lowest empty levels at Γ, so tail and defect states count. The formation energy is from the elements' crystals and O₂ and N₂ molecules, with no correction. The quench is many orders of magnitude faster than any real melt's, and the glass has no hydrogen or pores, so a deposited film may be denser or lighter. This composition may crystallise, unmix or lose nitrogen when it is really melted.", "check_against_measurements": {"summary": "This method's density was compared with 56 measurements on bulk silicate, aluminate and oxynitride glasses, of which 23 were new after the potential's last refit. It was 4% low on average and 11% low at worst, in the only glass with Ta, and a change between two glasses was off by 3.7% (root mean square). Only one glass had Ti, and every one with nitrogen also had Mg, Sr, Sc, Y or La. The number density is the same quantity over the known mean mass, so it has the same errors. No deposited film was compared, and nor was any gap, formation energy or coordination number.", "properties": {"density": {"bar": "met", "least_change_taken_as_resolved": "8%"}, "number density": {"bar": "met", "least_change_taken_as_resolved": "8%"}}}, "density_g_per_cm3": {"mean": 3.388, "standard_error": 0.011}, "atoms_per_nm3": {"mean": 76.919, "standard_error": 0.23}, "mean_coordination": {"mean": 4.661, "standard_error": 0.013}, "formation_energy_ev_per_atom": {"mean": -2.487, "standard_error": 0.011}, "r2scan_gap_ev": {"mean": 3.646, "standard_error": 0.07}, "hse06_gap_ev": {"mean": 4.567, "standard_error": 0.068}, "each_glass_density_g_per_cm3": [3.422, 3.438, 3.354, 3.485, 3.361, 3.369, 3.406, 3.33, 3.406, 3.356, 3.395, 3.315, 3.375, 3.433, 3.384, 3.385], "neighbours": {"Si": {"O": {"number": 2.29, "distance_angstrom": 1.648}, "N": {"number": 1.714, "distance_angstrom": 1.726}}, "Y": {"O": {"number": 4.72, "distance_angstrom": 2.383}, "N": {"number": 1.724, "distance_angstrom": 2.494}}}, "small_cells": {"asked": 6, "relaxed": 6, "with_hse06": 6, "whose_relaxation_ended_early": 0, "with_crystalline_order": 0}, "run_times": ["a learned potential's quench at 7 K/ps in LAMMPS, 4 melts to a run, 4 runs (399 atoms): 4,388 to 5,179 s each on 4 vCPUs (AMD EPYC).", "a learned potential's quench of 6 small cells in LAMMPS (81 atoms): 255 s on 4 vCPUs (AMD EPYC).", "r²SCAN relaxation, 6 runs (78 to 81 atoms): 38 to 63 s each on 16 vCPUs (AMD EPYC, Intel Xeon).", "r²SCAN single point, 6 runs (78 to 81 atoms): 6 to 14 s each on 16 vCPUs (AMD EPYC, Intel Xeon).", "HSE06 single point, 6 runs (78 to 81 atoms): 14 to 34 s each on 16 vCPUs (Intel Xeon)."]}